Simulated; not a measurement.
{"formula": "Ca4Mn3AlO10", "space_group": "Pm", "property": "magnetic ground state among collinear orders", "method": {"name": "r²SCAN+U (U = 1.7 eV on Mn)", "program": "dft", "known_error": "On oxides and halides with a U in our tests, it told rightly whether a magnet has a net moment or is an antiferromagnet in 158 of 184, missed measured ordered moments by 0.3 μB on average, and gave an order to 10 of 11 that really have none. Its competing phases and elements may have used any of our builds. Put on one zero, their energies agreed within 0.13 meV per atom in nine of ten, but about one magnetic run in fifty ended in another state."}, "notes": ["The moments are spins alone, and a site's is that within a sphere whose radius is about 0.4 of its atom's shortest bond.", "A label such as Mn1 counts that element's sites, in the structure's order.", "In our tests on oxides, the gap in r²SCAN with a U missed measured ones by 0.5 eV on average, and was about as often too wide as too narrow."], "caution": "Some of these results are doubtful; see the notes after them.", "structure": {"cell": {"a": 7.429, "b": 7.506, "c": 7.768, "beta": 92.02}, "sites": [["Ca", "2c", 0, 0.2299, 0], ["Ca", "2c", 0.0445, 0.2369, 0.4438], ["Ca", "2c", 0.5265, 0.2323, 0.5006], ["Ca", "2c", 0.5318, 0.2365, 0.9606], ["Mn", "1a", 0.2897, 0, 0.2351], ["Mn", "1a", 0.284, 0, 0.737], ["Mn", "1a", 0.7662, 0, 0.2352], ["Mn", "1a", 0.7837, 0, 0.7386], ["Mn", "1b", 0.2754, 0.5, 0.1903], ["Mn", "1b", 0.7474, 0.5, 0.241], ["Al", "1b", 0.223, 0.5, 0.7453], ["Al", "1b", 0.8065, 0.5, 0.6832], ["O", "1a", 0.0287, 0, 0.2116], ["O", "1a", 0.0352, 0, 0.7715], ["O", "1a", 0.2668, 0, 0.4836], ["O", "1a", 0.3256, 0, -0.0073], ["O", "1a", 0.5353, 0, 0.7121], ["O", "1a", 0.7457, 0, -0.0083], ["O", "1a", 0.7883, 0, 0.4852], ["O", "1b", 0.0176, 0.5, 0.259], ["O", "1b", 0.028, 0.5, 0.6092], ["O", "1b", 0.1477, 0.5, 0.9548], ["O", "1b", 0.5161, 0.5, 0.1092], ["O", "1b", 0.6671, 0.5, 0.4932], ["O", "2c", 0.3051, 0.2553, 0.2606], ["O", "2c", 0.33, 0.2969, 0.7116], ["O", "2c", 0.7502, 0.2505, 0.2306], ["O", "2c", 0.7729, 0.2979, 0.7889]], "relaxed_in": "r²SCAN+U (U = 1.7 eV on Mn)", "starting_structure": "a calculated one from the Materials Project"}, "values": {"magnetic_order": "ferrimagnetic", "kind_of_order_is_decided_in_this_method": true, "net_moment_μB_per_formula_unit": 4.0, "magnetisation_T": 0.22, "site_moments_μB": {"Mn1": 3.18, "Mn2": 3.24, "Mn3": -3.09, "Mn4": -3.19, "Mn5": 3.3, "Mn6": 3.2, "O10": 0.07, "O11": -0.04, "O12": 0.07, "O14": 0.04, "O16": -0.03}, "list_of_orders": [{"order": "the ground state's order (spins opposed in none of the Mn5–Mn6 pairs at 3.53 Å, all of the Mn1–Mn3 pairs at 3.63 Å, all of the Mn2–Mn4 pairs at 3.72 Å, all at 3.74 Å, all of the Mn3–Mn6 pairs at 3.77 Å, none of the Mn3–Mn4 pairs at 3.86 Å and none of the Mn1–Mn2 pairs at 3.90 Å)", "energy_meV_per_magnetic_atom": -23}, {"order": "spins opposed in none of the Mn5–Mn6 pairs at 3.53 Å, all of the Mn1–Mn3 pairs at 3.63 Å, all of the Mn2–Mn4 pairs at 3.72 Å, all at 3.74 Å, all of the Mn3–Mn6 pairs at 3.77 Å, none of the Mn3–Mn4 pairs at 3.86 Å and all of the Mn1–Mn2 pairs at 3.90 Å", "energy_meV_per_magnetic_atom": -22}, {"order": "spins opposed in none of the Mn5–Mn6 pairs at 3.53 Å, all of the Mn1–Mn3 pairs at 3.63 Å, all of the Mn2–Mn4 pairs at 3.72 Å, all at 3.74 Å, all of the Mn3–Mn6 pairs at 3.77 Å, all of the Mn3–Mn4 pairs at 3.86 Å and all of the Mn1–Mn2 pairs at 3.90 Å", "energy_meV_per_magnetic_atom": -21}, {"order": "spins opposed in all of the Mn5–Mn6 pairs at 3.53 Å, all of the Mn1–Mn3 pairs at 3.63 Å, all of the Mn2–Mn4 pairs at 3.72 Å, all at 3.74 Å, all of the Mn3–Mn6 pairs at 3.77 Å, all of the Mn3–Mn4 pairs at 3.86 Å and all of the Mn1–Mn2 pairs at 3.90 Å", "energy_meV_per_magnetic_atom": -12.7}, {"order": "parallel spins", "energy_meV_per_magnetic_atom": 0}]}, "ground_state": {"method": "r²SCAN+U", "program": "dft", "energy_above_hull_meV_per_atom": 68}, "notes_on_the_results": {"notes": ["By their coarse meshes of k-points, the list's energies can be several meV off.", "Spins are parallel out to 3.52 Å, and opposed in all of the Mn1–Mn3 pairs at 3.54 Å and in all of the Mn2–Mn4 pairs at 3.71 Å. The pairs that O bridges at over 140° are Mn–O–Mn at 3.71 to 3.96 Å (156 to 175°), 5/12 opposed.", "This is the lowest state found from 49 collinear starts. The list's distances and energies, per Mn, are from rougher runs with fewer k-points, on the structure relaxed from parallel spins. With the two compared states relaxed and with the full k-points, this state lies 35 meV per Mn below parallel spins. In rougher runs, whose k-points may differ, another magnetic order lies only 1.9 meV per Mn above the one that is given, and has a gap in r²SCAN+U that is about 0.3 eV wider. The list leaves out further states, from −19.2 up. In the list, the state at 0 is a metal.", "The electrons with a U may settle in several states, and this is the lowest that a search found in this cell."]}}